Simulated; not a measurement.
{"formula": "Sb2O(SO4)(TeO3)", "space_group": "P-1", "property": "Seebeck coefficient against doping and temperature", "of": {"carriers": "holes"}, "method": {"name": "Boltzmann equation at a constant relaxation time, on r²SCAN's bands with spin–orbit coupling", "program": "The DFT code and BoltzTraP2 26.3.1", "known_error": "In our only tests with gaps over 1 eV in r²SCAN, on three oxides and TiCoSb, whose gaps reach 2.2 eV, it fell short of all 14 measured coefficients, typically by a third. Our checks add no k-points between the lines that a note describes, so a value can occasionally be off by several times what they show, above all where many bands cross near an edge, as in a supercell."}, "notes": ["Each mass is that of one parabolic band with as many holes and the same conductivity or Seebeck coefficient.", "The values without an axis are for grains of all orientations side by side. In so low a symmetry the axes are the conductivity's principal ones, which are found anew at each doping and temperature.", "While one sign of carrier conducts, the coefficient depends on how the relaxation time changes with energy, and not on its length. The second set of values has scattering in proportion to the density of states, which in doped crystals missed measurements by more, nearly always falling short, and sometimes had the wrong sign.", "The highest power factor is sought among the dopings of 10¹⁷ to 10²¹ per cm³ that give the coefficient the carriers' own sign, and leave the Fermi level within 0.5 eV of the gap.", "Doping only moves the Fermi level in the static crystal's bands, which is crude at 10²¹ per cm³. Phonon drag and polarons are left out, and whether the crystal can be so doped or so heated isn't calculated.", "The remaining notes are on the crystal's structure and ground state.", "The gap in r²SCAN is typically 20 to 30% too narrow, by our tests."], "values": {"net_doping_per_cm3": [1e+18, 1e+19, 1e+20, 1e+21], "seebeck_coefficient_microvolt_per_K": {"300 K": [578, 381, 195, 75], "600 K": [688, 490, 296, 126], "900 K": [747, 548, 352, 166]}, "seebeck_coefficient_with_scattering_by_density_of_states_microvolt_per_K": {"300 K": [517, 320, 133, -12], "600 K": [611, 413, 217, 45], "900 K": [673, 474, 278, 94]}, "seebeck_coefficient_by_axis_microvolt_per_K": {"best conducting": {"300 K": [576, 379, 194, 73], "600 K": [685, 487, 293, 122], "900 K": [743, 545, 348, 162]}, "second": {"300 K": [583, 386, 201, 82], "600 K": [698, 500, 306, 135], "900 K": [755, 557, 360, 173]}, "third": {"300 K": [576, 379, 190, 64], "600 K": [679, 481, 286, 119], "900 K": [740, 541, 345, 161]}}, "conductivity_over_relaxation_time_1e18_per_ohm_m_s": {"300 K": [0.013, 0.13, 1.3, 8.3], "600 K": [0.0088, 0.087, 0.84, 6.2], "900 K": [0.006, 0.06, 0.58, 4.8]}, "conductivity_over_relaxation_time_by_axis_1e18_per_ohm_m_s": {"best conducting": {"300 K": [0.018, 0.18, 1.7, 11], "600 K": [0.011, 0.11, 1.1, 7.9], "900 K": [0.0076, 0.076, 0.74, 6.0]}, "second": {"300 K": [0.013, 0.13, 1.3, 9.0], "600 K": [0.0091, 0.091, 0.88, 6.9], "900 K": [0.0065, 0.065, 0.64, 5.4]}, "third": {"300 K": [0.0094, 0.093, 0.88, 5.0], "600 K": [0.0058, 0.058, 0.55, 3.8], "900 K": [0.0038, 0.038, 0.37, 2.9]}}, "fermi_level_below_the_valence_band_top_eV": {"300 K": [-0.11, -0.05, 0.02, 0.13], "600 K": [-0.29, -0.17, -0.05, 0.1], "900 K": [-0.51, -0.33, -0.15, 0.05]}, "conductivity_mass_in_electron_masses": {"300 K": [2.1, 2.1, 2.2, 3.4], "600 K": [3.2, 3.2, 3.4, 4.5], "900 K": [4.7, 4.7, 4.8, 5.9]}, "seebeck_mass_in_electron_masses": {"300 K": [1.9, 1.9, 2.0, 2.6], "600 K": [2.3, 2.3, 2.3, 2.4], "900 K": [2.4, 2.4, 2.4, 2.4]}, "highest_power_factor_over_relaxation_time_1e10_W_per_m_K2_s": {"300 K": 5.3, "600 K": 11, "900 K": 13}, "doping_at_that_power_factor_per_cm3": {"300 K": 3e+20, "600 K": 5e+20, "900 K": 8e+20}, "seebeck_coefficient_at_that_power_factor_microvolt_per_K": {"300 K": 135, "600 K": 170, "900 K": 183}, "gap_of_these_bands_eV": 3.84}, "structure": {"cell": {"a": 5.631, "b": 7.328, "c": 9.638, "alpha": 96.9, "beta": 90.74, "gamma": 110.42}, "sites": [["Sb", "2i", 0.1509, 0.1256, 0.1936], ["Sb", "2i", 0.1514, 0.8353, 0.5015], ["Te", "2i", 0.2194, 0.5348, 0.7677], ["S", "2i", 0.3991, 0.7492, 0.1104], ["O", "2i", 0.0555, 0.0337, 0.3819], ["O", "2i", 0.0593, 0.7039, 0.7036], ["O", "2i", 0.1468, 0.3818, 0.5853], ["O", "2i", 0.276, 0.861, 0.2103], ["O", "2i", 0.2671, 0.5385, 0.1165], ["O", "2i", 0.3312, 0.1895, 0.8469], ["O", "2i", 0.3629, 0.7954, 0.9666], ["O", "2i", 0.4685, 0.3117, 0.2973]], "relaxed_in": "r²SCAN", "starting_structure": "a calculated one from the Open Quantum Materials Database"}, "ground_state": {"method": "r²SCAN", "program": "dft", "energy_above_hull_meV_per_atom": 0, "magnetic_order": "none"}, "notes_on_the_results": {"notes": ["The bands have a gap of 3.84 eV, against a gap of 3.90 eV without spin–orbit coupling.", "Within 0.3 eV of their top, the valence bands have maxima at the zone-boundary point k = (0.5, −0.5, 0.5) (one valley), at a point near k = (0.1, 0.12, 0.21) (2 valleys, 0.23 eV lower) and at the zone-boundary point k = (0.5, −0.5, 0) (one valley, 0.27 eV lower). Here k is in the reciprocal axes of the conventional cell. Valleys with a barrier of under 15 meV between them count as one. Where two bands cross, the interpolation can make the crossing look like a valley.", "The sums count the calculated bands' states within 1.2 eV of the band edges, with BoltzTraP2's limit on the Fermi function's argument (fd._FD_XMAX) set to 60. For the second set, our script finds the mean squared velocity at each energy in bins of 0.005 meV, on up to eight randomly shifted k-meshes.", "BoltzTraP2 interpolated the bands from 796 k-points that symmetry leaves distinct, and misses further points near the edges by about 1 meV. The crystal's lattice planes lie up to 9.6 Å apart, so each k-point near a band edge was put on a line of 12 across the zone, at right angles to those planes. As a check, the sums were repeated with lines of half as many, and with a Fourier series that is smoother from one line to the next, each time with other random shifts. That changes the given tables of Seebeck coefficients and conductivities by 2% or less, with a coefficient's size taken as at least 86 μV/K and at most 500."]}, "run_times": {"this_property": ["r²SCAN+SOC single point with band energies, 3 runs (24 atoms, 24 k-points): from 48 s (bands at 61 k-points) to 82 s (bands at 126 k-points) on 16 vCPUs (AMD EPYC), summing to 3.0 min.", "r²SCAN+SOC single point with band energies, 3 runs (24 atoms, 24 k-points): from 2.1 min (bands at 176 k-points) to 11 min (bands at 177 k-points) on 16 vCPUs (Intel Xeon), summing to 18 min.", "BoltzTraP2, band interpolation and Boltzmann transport, 3 runs (24 atoms, 16 bands): from 11 s to 19 s (both of those: 796 irreducible k-points) on 4 vCPUs (AMD EPYC), summing to 45 s.", "BoltzTraP2, band interpolation and search for valleys (24 atoms, 16 bands, 273 irreducible k-points): 2 s on 4 vCPUs (AMD EPYC).", "Together these used 5.7 vCPU-hours."]}}